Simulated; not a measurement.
{"formula": "AgAlSiO4", "space_group": "I-4", "property": "Pockels effect", "method": {"name": "r²SCAN perturbation theory for χ⁽²⁾, the Raman tensors, the Born charges and the vibrations at Γ, in a clamped cell at 0 K and at low optical frequency", "program": "The DFT code, with our own scripts for combining those by Veithen, Gonze and Ghosez's formula", "known_error": "In our tests on ten bulk crystals with gaps over 1.5 eV in r²SCAN, a main entry was typically 16% from the measured one and 0.6 to 1.3 times it, but three or four times off against films of AlN and GaN, and other entries were rougher."}, "notes": ["r is in Voigt's notation, with x, y and z along a, b and c. Symmetry gives the entries that aren't listed, and all change sign in the inverted crystal.", "Each largest value is over all polarisations of the light and directions of the field. The field's sense, which isn't given, is the one that makes r positive, and its parts' signs follow that.", "A field E changes the refractive index n by −n³rE/2.", "The remaining notes are on the crystal's structure and ground state.", "r²SCAN puts Cu's and Ag's filled d levels too high, so such a compound's gap is typically 0.8 to 1.5 eV too narrow, and can close."], "values": {"largest_r_pm_per_V": 2.11, "largest_n3r_pm_per_V": 10.1, "largest_n3r_over_the_permittivity_along_the_field_pm_per_V": 1.49, "of_the_largest_r": {"light_polarised": "at θ = 90° from z and φ = −8° from x", "field": "along c", "electrons_part_pm_per_V": 0.2, "ions_part_pm_per_V": 1.9, "clamped_permittivity_along_the_field": 6.93, "vibrations_that_give_most": [{"frequency_cm-1": 82, "part_pm_per_V": 1.97, "kinetic_energy": "52% on Ag, 26% on O and 12% on Al"}]}, "of_the_largest_n3r_over_the_permittivity": {"light_polarised": "at θ = 64° from z and φ = −8° from x", "field": "at θ = 43° from z and φ = −14° from x", "refractive_index": 1.684, "r_pm_per_V": 1.99, "electrons_part_pm_per_V": 0.23, "ions_part_pm_per_V": 1.77, "clamped_permittivity_along_the_field": 6.37, "vibrations_that_give_most": [{"frequency_cm-1": 82, "part_pm_per_V": 1.17, "kinetic_energy": "52% on Ag, 26% on O and 12% on Al"}, {"frequency_cm-1": 107, "part_pm_per_V": 0.53, "kinetic_energy": "45% on Ag, 37% on O and 12% on Si"}]}, "r_pm_per_V": {"r13": 2.03, "r51": 1.3, "r63": -0.56, "r41": -0.5}, "electrons_parts_pm_per_V": {"r13": 0.21, "r51": 0.21, "r63": -0.02, "r41": -0.02}, "ions_parts_pm_per_V": {"r13": 1.82, "r51": 1.09, "r63": -0.54, "r41": -0.49}, "refractive_indices_for_light_polarised": {"across c": 1.685, "along c": 1.681}}, "structure": {"cell": {"a": 4.991, "c": 7.614}, "sites": [["Ag", "2a", 0, 0, 0], ["Al", "2b", 0, 0, 0.5], ["Si", "2c", 0, 0.5, 0.25], ["O", "8g", 0.1246, 0.2633, 0.3716]], "relaxed_in": "r²SCAN", "starting_structure": "a calculated one from the Alexandria database"}, "ground_state": {"method": "r²SCAN", "program": "dft", "energy_above_hull_meV_per_atom": 30, "magnetic_order": "none"}, "notes_on_the_results": {"notes": ["The electrons' response keeps r²SCAN's own gap, which is about 2.8 eV on its k-mesh, though a mesh can miss the band edges. The cell is clamped, as above its acoustic resonances, so the part that a piezoelectric strain adds is left out.", "The product n³r is largest for about the same light and field as r."]}, "run_times": {"this_property": ["r²SCAN DFPT Raman tensors and χ⁽²⁾ with their ground state (7 atoms, 4×4×4 k-mesh, 5×5×5 k-mesh for the density and further k-points of its own for the field's response): 11 s on 16 vCPUs (Intel Xeon).", "r²SCAN DFPT Γ-point phonons, permittivity and Born charges with their ground state (7 atoms, 5×5×5 k-mesh, further k-points of its own for the field's response): 13 s on 16 vCPUs (Intel Xeon).", "Together these used 6.4 vCPU-minutes."]}}